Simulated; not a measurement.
{"formula": "AgScS2", "space_group": "P-3m1", "property": "point defect", "of": {"defect": "Ag vacancy"}, "method": {"name": "HSE06 supercell at one k-point, with the atoms held where r²SCAN left them after a search in PBEsol, and corrected for its size", "program": "VASP 6.6.1, with our DFT code for the band gap and the permittivities, and pydefect 0.10.1 for the correction"}, "notes": ["Charges from +1 to −1 were calculated, in a supercell of 48 atoms whose images lie 9.8 Å apart. There, at one mean-value k-point, away from Γ, VASP relaxed five defect structures with PBEsol, and then, with r²SCAN, the best at each charge that the defect held. A relaxation stops, often at its first step in the second functional, once it is predicted to gain under 4 meV more in the first or 8 meV in the second, and that gain is counted. One that runs out of steps may have up to 50 meV left. The size correction (after Kumagai and Oba) uses a static permittivity of 15 to 30 by axis.", "A shallow level's depth isn't the hybrid's own, since the model takes its mass and permittivity from the study in r²SCAN.", "The remaining notes are on the crystal's structure and ground state.", "r²SCAN puts Cu's and Ag's filled d levels too high, so such a compound's gap is typically 0.6 to 1.1 eV too narrow, and can close."], "caution": "Some of these results are doubtful; see the notes after them.", "values": {"host_band_gap_eV": 1.94, "stable_charges": [0, -1], "transition_levels": [{"charges": "0/-1", "above_valence_band_eV": 0.01, "below_conduction_band_eV": 1.92, "kind": "shallow acceptor"}]}, "structure": {"cell": {"a": 3.718, "c": 6.434}, "sites": [["Ag", "1a", 0, 0, 0], ["Sc", "1b", 0, 0, 0.5], ["S", "2d", "1/3", "2/3", 0.2739]], "relaxed_in": "r²SCAN", "starting_structure": "a calculated one from the Open Quantum Materials Database"}, "ground_state": {"method": "r²SCAN", "program": "our DFT code", "energy_above_hull_meV_per_atom": 0, "magnetic_order": "none"}, "notes_on_the_results": {"notes": ["VASP then ran HSE06 on two of the defect's structures and on the perfect cell, with the atoms held. Those are the states that were stable in r²SCAN or might become so, and the hybrid hasn't tested any other charge. The valence-band top is the perfect cell's highest level, moved by r²SCAN's step from its k-point to the true top, and the gap of 1.9 eV is HSE06's by our DFT code.", "As the Fermi level rises through the gap, the defect's charge goes from 0 to −1. (0/−1) is shallow: no deeper state of its hole was found, and a hydrogen-like model with a calculated band mass of 0.51 free-electron masses binds it by roughly 0.012 eV. No positive state was found to be stable in the gap.", "Counting from the valence-band top, the study from r²SCAN's energies, in the same gap, has (0/−1) shallow, about 0.012 eV from the valence-band top by a hydrogen-like model.", "At a charge of −1, its 6 nearest S (at first 2.78 Å away) move by under 0.05 Å on average, and its 2 nearest Sc (at first 3.22 Å away) move about 0.05 Å inwards.", "In HSE06 some of the charge is in a band at a charge of 0, so that state is left out.", "These further numbers aren't settled. A state at a charge of 0 isn't counted, since some of the charge is in a band. If it is counted, then by HSE06's own states, at 0 and −1, (0/−1) lies 0.07 eV inside the valence band. The energy of so spread a hole depends on the cell. At its one k-point, the perfect crystal's highest filled level lies 0.28 eV below the valence-band top, and the hole gains up to 0.14 eV by exchange with itself.", "Another form of this crystal is 4 meV per atom lower, so this one may be unstable to a distortion that this supercell can't hold."], "on_the_method": {"known_error": "This sort of defect wasn't checked systematically, but donors' levels deeper than 0.1 eV were 0.3 eV from measured ones on average, and anion vacancies' 0.5 eV."}}, "run_times": {"this_property": ["Our DFT code, r²SCAN single point (4 atoms, 144 k-points): 7 s on 4 vCPUs (Intel Xeon).", "Our DFT code, HSE06 single point with band energies (4 atoms, 243 k-points, bands at 3 k-points): 30 s on 16 vCPUs (Intel Xeon).", "Our DFT code, r²SCAN single point with band energies (4 atoms, 288 k-points, bands at 4 k-points): 8 s on 4 vCPUs (Intel Xeon).", "Our DFT code, r²SCAN DFPT Γ-point phonons, permittivity and Born charges with their ground state (4 atoms, 243 k-points, further k-points of its own for the field's response): 41 s on 4 vCPUs (AMD EPYC).", "Our DFT code, r²SCAN DFPT Γ-point phonons with their ground state (4 atoms, 972 k-points): 13 s on 16 vCPUs (AMD EPYC).", "pydefect, finite-size charge corrections, 5 runs: 2 s each on 4 vCPUs (AMD EPYC), summing to 10 s.", "Its runs, timed or not, include those on the perfect crystal, and the semilocal search for the defect's structures."]}}